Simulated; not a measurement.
{"formula": "BaCrN2", "space_group": "Cmce", "property": "Bader charges", "method": {"name": "r²SCAN, with Bader's analysis of the density", "program": "our DFT code", "known_error": "In our tests on over 100 crystals, our DFT code's and VASP's mean charges of an element differed by 0.01 e in the median, and by about 0.3 e at most, in perchlorates, where our DFT code's match a calculation with all the electrons."}, "notes": ["Sites are numbered by element in the order of the structure's list, and are given only where an element's atoms differ by 0.05 e or more.", "A Bader charge is not an oxidation state: in a salt it's usually smaller, and in an alloy it also counts how the atoms share the space.", "Our own script averages the atoms' charges, and gives any maximum of the density on a bond between two like atoms of a non-metal or metalloid to those atoms.", "Electrons between the atoms, as in an electride, count as an atom's unless the density has a maximum there.", "The remaining notes are on the crystal's structure and ground state.", "r²SCAN can give a metal moments that are too large, or that the real one lacks, and can choose the wrong order."], "caution": "The crystal's structure or ground state is in some doubt; see the notes after the results.", "structure": {"cell": {"a": 5.81, "b": 11.467, "c": 7.795}, "sites": [["Ba", "8f", 0, 0.1619, 0.067], ["Cr", "8f", 0, 0.0525, 0.6374], ["N", "8e", 0.25, 0.4007, 0.25], ["N", "8f", 0, 0.107, 0.4127]], "relaxed_in": "r²SCAN", "starting_structure": "a calculated one from the Materials Project"}, "values": {"mean_charges_e": {"Ba": 1.43, "Cr": 1.53, "N": -1.48}, "charges_of_unlike_sites_e": {"N1": -1.45, "N2": -1.51}, "mean_basin_volumes_Å3": {"Ba": 24.6, "Cr": 8.7, "N": 15.8}}, "ground_state": {"method": "r²SCAN", "program": "our DFT code", "energy_above_hull_meV_per_atom": 29, "magnetic_order": "antiferromagnetic"}, "notes_on_the_results": {"notes": ["The remaining notes are on the crystal's structure and ground state.", "The ground state's bands, in r²SCAN, touch or overlap only slightly, and that functional can close a real gap."]}, "run_times": {"this_property": ["Our DFT code, r²SCAN single point with Bader charges (32 atoms, 180 k-points, spin-polarised): 1.7 min on 16 vCPUs (AMD EPYC)."]}}